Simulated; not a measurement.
{"material": "amorphous Si₉₅P₅ oxide", "nominal_atomic_percent": {"O": 66.94, "P": 1.65, "Si": 31.4}, "how_its_cells_were_made": "The learned potential PET-MAD-S 1.6 cooled 6 melts of about 100 atoms (starting temperature 4200 to 4500 K) at 93 to 99 K/ps, with its pressure corrected to DFT's, to 45% of their starting temperature, and then to 300 K in a few ps. VASP, in r²SCAN+rVV10 without spin, then relaxed each glass's atoms and volume at 0 K. Springs kept the hot anions from pairing. So fast a quench leaves more disorder than a real glass has, and the composition may really crystallise or unmix.", "cell": "Number 2 of 6. One cell's values scatter about the glass's.", "atoms_in_the_cell": {"O": 67, "P": 2, "Si": 31}, "structure": {"method": "A learned potential's quench, last relaxed in r²SCAN+rVV10 by our DFT code.", "cubic_cell_side_angstrom": 11.24, "positions_angstrom": {"O": [[7.99, 0.26, 6.98], [9.47, 1.88, 5.67], [8.69, 1.0, 2.61], [9.08, 6.8, 2.35], [2.1, 0.24, 2.97], [7.4, 1.75, 9.84], [5.02, 7.28, 5.25], [2.99, 9.14, 3.01], [9.72, 5.52, 9.37], [2.98, 2.37, 8.81], [3.48, 9.31, 9.5], [7.53, 7.08, 9.08], [6.11, 5.03, 5.84], [7.32, 6.76, 4.41], [9.22, 4.99, 4.83], [7.21, 4.44, 9.49], [0.12, 3.63, 5.59], [6.51, 8.63, 6.99], [1.26, 10.0, 5.17], [10.8, 10.61, 3.26], [2.94, 4.63, 4.62], [10.21, 7.31, 5.14], [8.17, 5.92, 0.13], [0.67, 2.01, 9.88], [8.4, 6.88, 6.74], [10.24, 7.29, 0.15], [0.41, 8.31, 7.16], [2.61, 10.34, 0.59], [8.71, 9.27, 8.19], [7.3, 3.15, 3.14], [5.24, 5.54, 3.5], [1.1, 4.46, 9.0], [0.93, 8.02, 1.84], [1.42, 5.92, 0.48], [10.32, 3.17, 3.26], [2.7, 6.63, 3.16], [9.85, 0.53, 8.85], [10.97, 1.25, 1.46], [7.95, 8.27, 0.53], [9.12, 3.07, 1.06], [5.54, 9.74, 4.66], [6.7, 1.83, 1.04], [4.92, 1.11, 10.42], [0.48, 5.32, 3.68], [4.65, 10.83, 2.22], [3.35, 7.91, 0.74], [6.26, 0.79, 3.66], [7.96, 2.88, 7.57], [10.19, 3.25, 8.41], [10.96, 5.73, 7.19], [0.6, 3.69, 1.25], [10.48, 10.52, 6.7], [1.83, 10.37, 7.73], [2.62, 3.67, 10.94], [1.56, 6.71, 5.58], [4.0, 9.19, 6.82], [7.04, 9.81, 2.45], [0.44, 1.6, 7.27], [4.23, 0.22, 8.09], [6.95, 10.69, 11.17], [3.19, 4.35, 2.05], [5.48, 2.66, 8.39], [1.26, 8.31, 10.52], [9.34, 10.31, 1.09], [6.74, 2.22, 5.56], [4.76, 2.96, 3.78], [0.64, 1.27, 4.72]], "P": [[5.95, 6.07, 4.83], [8.87, 7.06, 0.93]], "Si": [[3.08, 10.52, 2.14], [1.84, 3.14, 9.63], [10.61, 2.82, 1.71], [10.86, 1.79, 8.66], [5.28, 8.76, 5.93], [4.04, 4.36, 3.45], [1.99, 4.46, 0.95], [4.39, 1.6, 8.93], [5.85, 10.55, 3.28], [10.61, 4.33, 4.33], [7.78, 7.98, 7.75], [3.4, 10.07, 8.04], [7.96, 2.31, 1.94], [9.98, 0.14, 2.11], [2.53, 7.86, 2.19], [6.22, 2.34, 4.06], [6.46, 1.0, 10.93], [1.89, 5.82, 4.3], [0.71, 9.82, 6.69], [9.23, 10.74, 7.71], [0.12, 7.01, 6.27], [11.08, 2.06, 5.84], [10.82, 4.75, 8.46], [0.6, 7.33, 0.41], [2.71, 8.99, 10.89], [8.15, 5.72, 9.74], [8.78, 6.5, 5.2], [7.0, 2.97, 8.84], [0.91, 11.1, 4.02], [7.79, 9.82, 1.02], [8.03, 1.8, 6.4]]}}, "density": {"method": "The volume that VASP's r²SCAN+rVV10 gave after the learned potential's quench.", "known_error": "It was 4% from the measured density (root mean square) in 45 oxide glasses and dense films.", "g_per_cm3": 2.34}, "thermal_conductivity": {"method": "Calculated by the harmonic theory of Allen and Feldman, in r²SCAN+rVV10 without spin, by our plane-wave PAW DFT code. That relaxed the cell's atoms again at its volume, to 0.003 eV/Å, and found its force constants by perturbation theory, at 500 eV and Γ. They were interpolated to 4×4×4 wavevectors, with the long-ranged forces of the Born charges. A mode's diffusivity sums its couplings to the others by the heat flux, and we gave that sum's delta function a Gaussian's standard deviation of 1.5 meV, which is four spacings of the lower half of the modes. The modes have Bose–Einstein statistics, and the structure is frozen at every temperature. Anharmonicity, the long free paths of sound waves, any electrons' heat and a film's interfaces are left out.", "known_error": "It usually reads low, and it failed its check on films. For about 55 bulk oxide glasses at room temperature, it gave a median 0.8 of the measured value, and 0.65 to 1.1 for eight in ten. About a quarter of those were measured as diffusivities, which we multiplied by our own heat capacities. For 19 oxide and nitride films the median was 0.8 too, but that range was 0.5 to 1.6, and it predicted the changes between one laboratory's films no better than assuming none. In–Zn and In–Ga–Zn oxides read 0.45 to 0.75, and no oxide of Hf or Zr could be checked. Other temperatures are nearly unchecked, and the cold values can be much lower still, as Si₃N₄'s was at 100 K.", "at_300_k_w_per_m_k": 0.927, "along_x_y_and_z_at_300_k_w_per_m_k": [0.975, 0.992, 0.813], "by_temperature_w_per_m_k": {"100 K": 0.447, "150 K": 0.63, "200 K": 0.76, "250 K": 0.855, "300 K": 0.927, "400 K": 1.03, "500 K": 1.09, "600 K": 1.13}}, "dielectric_response": {"method": "Perturbation theory in r²SCAN+rVV10 by our DFT code, on a shifted 2×2×2 mesh, with the ions' part from the harmonic modes at Γ. One soft mode can dominate that part in a cell.", "known_error": "These weren't themselves checked against measurements. In 356 oxide cells both constants were a median 2% above those of a method in VASP, whose static constant erred by about 25% against measured oxides. That one was 1.6 to 1.8 times too high for five of nine films with much La or Zr, and only 0.4 to 0.6 of the four highest measured constants, those of Nb₂O₅, SrTa₂O₆, LaLuO₃ and a bismuth borate.", "electronic_dielectric_constant": 2.21, "static_dielectric_constant": 4.02, "mean_born_charges_e": {"O": -1.59, "P": 3.36, "Si": 3.22}}, "run_times": ["r²SCAN+rVV10 relaxation, perturbation theory with a field and Allen–Feldman sums in our DFT code (100 atoms): 380 s on 16 vCPUs (AMD EPYC)."]}